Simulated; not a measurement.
{"series": "dissociative adsorption, as the cover of the other sites changes (reaction: SiH₃Cl(g) → SiH₂Cl* + H*; crystal: Si; face: (001)-2×1; at the two atoms of one dimer (bare Si and bare Ge))", "what_changes": "the cover of the other sites", "about": "These values are gathered from the members' own records, and the series may have further members that aren't given here. A pair of members is compared in the methods that have both. The methods disagree on it if two put it in opposite orders, each by more than any stated margin, and it's otherwise too close to tell if one is within that margin. Signs are counted likewise. A percentage is null where the mean size is within the margin. Agreement between methods doesn't show that they're right.", "quantities": [{"quantity": "the barrier from the lowest earlier minimum on the surface to the saddle, in eV", "methods_and_checks": [{"for": ["H"], "about": "Plane-wave PAW DFT on slabs in the DFT code, with no zero-point terms. A learned potential proposed the structures, r²SCAN+rVV10 converged them, and any other method is a single point on those. This sort of step missed our check against measurements. Against 3 measured activation energies of hydrides' and HCl's sticking on Si(001) and Ge(001), with zero-point terms added and the lowest of our mechanisms for each, r²SCAN+rVV10 was off by 0.33 eV on average (98% of their mean size), and too low in each. On the same structures the error was 0.26 eV (77%) in HSE06-D3(BJ), 0.21 eV (62%) in rev-vdW-DF2, 0.19 eV (57%) in RPBE. An apparent activation energy of sticking is only a rough measure of the saddle's energy from the gas. RPBE has no dispersion term, so can put a state that dispersion binds, as it does a large adsorbed molecule, far too high. The methods' agreement is therefore also counted without it. A value “on a cluster” is a hybrid's on the slab, corrected to the named method on a cluster that is cut from it, and so isn't independent of that hybrid's."}, {"for": ["none"], "about": "Plane-wave PAW DFT on slabs in the DFT code, with no zero-point terms. A learned potential proposed the structures, r²SCAN+rVV10 converged them, and any other method is a single point on those. This sort of step missed our check against measurements. Against 3 measured activation energies of hydrides' and HCl's sticking on Si(001) and Ge(001), with zero-point terms added and the lowest of our mechanisms for each, r²SCAN+rVV10 was off by 0.33 eV on average (98% of their mean size), and too low in each. On the same structures the error was 0.26 eV (77%) in HSE06-D3(BJ), 0.21 eV (62%) in rev-vdW-DF2, 0.19 eV (57%) in RPBE. An apparent activation energy of sticking is only a rough measure of the saddle's energy from the gas. RPBE has no dispersion term, so can put a state that dispersion binds, as it does a large adsorbed molecule, far too high. The methods' agreement is therefore also counted without it."}], "members": [{"member": "H", "r²SCAN+rVV10": 0.14, "CCSD(T) on a cluster": 0.25, "HSE06-D3(BJ)": 0.19, "rev-vdW-DF2": 0.25, "RPBE": 0.28, "ωB97M-V": 0.28}, {"member": "none", "r²SCAN+rVV10": 0.25, "HSE06-D3(BJ)": 0.31, "rev-vdW-DF2": 0.34, "RPBE": 0.36}], "agreement": {"margin": 0.03, "all methods but CCSD(T) on a cluster and RPBE": {"on_each_member's_sign": {"agree": 2, "disagree": 0}, "on_each_pair's_order": {"agree": 1, "disagree": 0}}, "all methods": {"on_each_member's_sign": {"agree": 2, "disagree": 0}, "on_each_pair's_order": {"agree": 1, "disagree": 0}}, "HSE06-D3(BJ) against r²SCAN+rVV10": {"on_each_member's_sign": {"agree": 2, "disagree": 0}, "on_each_pair's_order": {"agree": 1, "disagree": 0}, "mean_difference": 0.055, "mean_absolute_difference_as_percent_of_the_mean_size": 28.2, "mean_absolute_difference_in_changes_between_members_as_percent_of_their_mean_size": 9.1}, "rev-vdW-DF2 against r²SCAN+rVV10": {"on_each_member's_sign": {"agree": 2, "disagree": 0}, "on_each_pair's_order": {"agree": 1, "disagree": 0}, "mean_difference": 0.1, "mean_absolute_difference_as_percent_of_the_mean_size": 51.3, "mean_absolute_difference_in_changes_between_members_as_percent_of_their_mean_size": 18.2}, "RPBE against r²SCAN+rVV10": {"on_each_member's_sign": {"agree": 2, "disagree": 0}, "on_each_pair's_order": {"agree": 1, "disagree": 0}, "mean_difference": 0.125, "mean_absolute_difference_as_percent_of_the_mean_size": 64.1, "mean_absolute_difference_in_changes_between_members_as_percent_of_their_mean_size": 27.3}}}, {"quantity": "the largest rise on the whole way from the reactants to the products, any desorption included, in eV", "methods_and_checks": [{"for": ["H"], "about": "Plane-wave PAW DFT on slabs in the DFT code, with no zero-point terms. A learned potential proposed the structures, r²SCAN+rVV10 converged them, and any other method is a single point on those. This sort of step missed our check against measurements. Against 3 measured activation energies of hydrides' and HCl's sticking on Si(001) and Ge(001), with zero-point terms added and the lowest of our mechanisms for each, r²SCAN+rVV10 was off by 0.33 eV on average (98% of their mean size), and too low in each. On the same structures the error was 0.26 eV (77%) in HSE06-D3(BJ), 0.21 eV (62%) in rev-vdW-DF2, 0.19 eV (57%) in RPBE. An apparent activation energy of sticking is only a rough measure of the saddle's energy from the gas. RPBE has no dispersion term, so can put a state that dispersion binds, as it does a large adsorbed molecule, far too high. The methods' agreement is therefore also counted without it. A value “on a cluster” is a hybrid's on the slab, corrected to the named method on a cluster that is cut from it, and so isn't independent of that hybrid's."}, {"for": ["none"], "about": "Plane-wave PAW DFT on slabs in the DFT code, with no zero-point terms. A learned potential proposed the structures, r²SCAN+rVV10 converged them, and any other method is a single point on those. This sort of step missed our check against measurements. Against 3 measured activation energies of hydrides' and HCl's sticking on Si(001) and Ge(001), with zero-point terms added and the lowest of our mechanisms for each, r²SCAN+rVV10 was off by 0.33 eV on average (98% of their mean size), and too low in each. On the same structures the error was 0.26 eV (77%) in HSE06-D3(BJ), 0.21 eV (62%) in rev-vdW-DF2, 0.19 eV (57%) in RPBE. An apparent activation energy of sticking is only a rough measure of the saddle's energy from the gas. RPBE has no dispersion term, so can put a state that dispersion binds, as it does a large adsorbed molecule, far too high. The methods' agreement is therefore also counted without it."}], "members": [{"member": "H", "r²SCAN+rVV10": 0.14, "CCSD(T) on a cluster": 0.25, "HSE06-D3(BJ)": 0.19, "rev-vdW-DF2": 0.25, "RPBE": 0.28, "ωB97M-V": 0.28}, {"member": "none", "r²SCAN+rVV10": 0.25, "HSE06-D3(BJ)": 0.31, "rev-vdW-DF2": 0.34, "RPBE": 0.36}], "agreement": {"margin": 0.03, "all methods but CCSD(T) on a cluster and RPBE": {"on_each_member's_sign": {"agree": 2, "disagree": 0}, "on_each_pair's_order": {"agree": 1, "disagree": 0}}, "all methods": {"on_each_member's_sign": {"agree": 2, "disagree": 0}, "on_each_pair's_order": {"agree": 1, "disagree": 0}}, "HSE06-D3(BJ) against r²SCAN+rVV10": {"on_each_member's_sign": {"agree": 2, "disagree": 0}, "on_each_pair's_order": {"agree": 1, "disagree": 0}, "mean_difference": 0.055, "mean_absolute_difference_as_percent_of_the_mean_size": 28.2, "mean_absolute_difference_in_changes_between_members_as_percent_of_their_mean_size": 9.1}, "rev-vdW-DF2 against r²SCAN+rVV10": {"on_each_member's_sign": {"agree": 2, "disagree": 0}, "on_each_pair's_order": {"agree": 1, "disagree": 0}, "mean_difference": 0.1, "mean_absolute_difference_as_percent_of_the_mean_size": 51.3, "mean_absolute_difference_in_changes_between_members_as_percent_of_their_mean_size": 18.2}, "RPBE against r²SCAN+rVV10": {"on_each_member's_sign": {"agree": 2, "disagree": 0}, "on_each_pair's_order": {"agree": 1, "disagree": 0}, "mean_difference": 0.125, "mean_absolute_difference_as_percent_of_the_mean_size": 64.1, "mean_absolute_difference_in_changes_between_members_as_percent_of_their_mean_size": 27.3}}}, {"quantity": "the saddle's energy from the gas, in eV", "methods_and_checks": [{"for": ["H"], "about": "Plane-wave PAW DFT on slabs in the DFT code, with no zero-point terms. A learned potential proposed the structures, r²SCAN+rVV10 converged them, and any other method is a single point on those. This sort of step missed our check against measurements. Against 3 measured activation energies of hydrides' and HCl's sticking on Si(001) and Ge(001), with zero-point terms added and the lowest of our mechanisms for each, r²SCAN+rVV10 was off by 0.33 eV on average (98% of their mean size), and too low in each. On the same structures the error was 0.26 eV (77%) in HSE06-D3(BJ), 0.21 eV (62%) in rev-vdW-DF2, 0.19 eV (57%) in RPBE. An apparent activation energy of sticking is only a rough measure of the saddle's energy from the gas. RPBE has no dispersion term, so can put a state that dispersion binds, as it does a large adsorbed molecule, far too high. The methods' agreement is therefore also counted without it. A value “on a cluster” is a hybrid's on the slab, corrected to the named method on a cluster that is cut from it, and so isn't independent of that hybrid's."}, {"for": ["none"], "about": "Plane-wave PAW DFT on slabs in the DFT code, with no zero-point terms. A learned potential proposed the structures, r²SCAN+rVV10 converged them, and any other method is a single point on those. This sort of step missed our check against measurements. Against 3 measured activation energies of hydrides' and HCl's sticking on Si(001) and Ge(001), with zero-point terms added and the lowest of our mechanisms for each, r²SCAN+rVV10 was off by 0.33 eV on average (98% of their mean size), and too low in each. On the same structures the error was 0.26 eV (77%) in HSE06-D3(BJ), 0.21 eV (62%) in rev-vdW-DF2, 0.19 eV (57%) in RPBE. An apparent activation energy of sticking is only a rough measure of the saddle's energy from the gas. RPBE has no dispersion term, so can put a state that dispersion binds, as it does a large adsorbed molecule, far too high. The methods' agreement is therefore also counted without it."}], "members": [{"member": "H", "r²SCAN+rVV10": -0.31, "CCSD(T) on a cluster": -0.16, "HSE06-D3(BJ)": -0.38, "rev-vdW-DF2": -0.15, "RPBE": 0.29, "ωB97M-V": -0.21}, {"member": "none", "r²SCAN+rVV10": -0.25, "HSE06-D3(BJ)": -0.29, "rev-vdW-DF2": -0.09, "RPBE": 0.36}], "agreement": {"margin": 0.03, "all methods but CCSD(T) on a cluster and RPBE": {"on_each_member's_sign": {"agree": 2, "disagree": 0}, "on_each_pair's_order": {"agree": 1, "disagree": 0}}, "all methods": {"on_each_member's_sign": {"agree": 0, "disagree": 2}, "on_each_pair's_order": {"agree": 1, "disagree": 0}}, "HSE06-D3(BJ) against r²SCAN+rVV10": {"on_each_member's_sign": {"agree": 2, "disagree": 0}, "on_each_pair's_order": {"agree": 1, "disagree": 0}, "mean_difference": -0.055, "mean_absolute_difference_as_percent_of_the_mean_size": 19.6, "mean_absolute_difference_in_changes_between_members_as_percent_of_their_mean_size": 50.0}, "rev-vdW-DF2 against r²SCAN+rVV10": {"on_each_member's_sign": {"agree": 2, "disagree": 0}, "on_each_pair's_order": {"agree": 1, "disagree": 0}, "mean_difference": 0.16, "mean_absolute_difference_as_percent_of_the_mean_size": 57.1, "mean_absolute_difference_in_changes_between_members_as_percent_of_their_mean_size": 0.0}, "RPBE against r²SCAN+rVV10": {"on_each_member's_sign": {"agree": 0, "disagree": 2}, "on_each_pair's_order": {"agree": 1, "disagree": 0}, "mean_difference": 0.605, "mean_absolute_difference_as_percent_of_the_mean_size": 216.1, "mean_absolute_difference_in_changes_between_members_as_percent_of_their_mean_size": 16.7}}}, {"quantity": "the adsorption energy, in eV", "methods_and_checks": [{"for": ["H"], "about": "Plane-wave PAW DFT on slabs in the DFT code, with no zero-point terms. A learned potential proposed the structures, r²SCAN+rVV10 converged them, and any other method is a single point on those. This sort of step missed our check against measurements. Against 3 measured activation energies of hydrides' and HCl's sticking on Si(001) and Ge(001), with zero-point terms added and the lowest of our mechanisms for each, r²SCAN+rVV10 was off by 0.33 eV on average (98% of their mean size), and too low in each. On the same structures the error was 0.26 eV (77%) in HSE06-D3(BJ), 0.21 eV (62%) in rev-vdW-DF2, 0.19 eV (57%) in RPBE. An apparent activation energy of sticking is only a rough measure of the saddle's energy from the gas. RPBE has no dispersion term, so can put a state that dispersion binds, as it does a large adsorbed molecule, far too high. The methods' agreement is therefore also counted without it. A value “on a cluster” is a hybrid's on the slab, corrected to the named method on a cluster that is cut from it, and so isn't independent of that hybrid's."}, {"for": ["none"], "about": "Plane-wave PAW DFT on slabs in the DFT code, with no zero-point terms. A learned potential proposed the structures, r²SCAN+rVV10 converged them, and any other method is a single point on those. This sort of step missed our check against measurements. Against 3 measured activation energies of hydrides' and HCl's sticking on Si(001) and Ge(001), with zero-point terms added and the lowest of our mechanisms for each, r²SCAN+rVV10 was off by 0.33 eV on average (98% of their mean size), and too low in each. On the same structures the error was 0.26 eV (77%) in HSE06-D3(BJ), 0.21 eV (62%) in rev-vdW-DF2, 0.19 eV (57%) in RPBE. An apparent activation energy of sticking is only a rough measure of the saddle's energy from the gas. RPBE has no dispersion term, so can put a state that dispersion binds, as it does a large adsorbed molecule, far too high. The methods' agreement is therefore also counted without it."}], "members": [{"member": "H", "r²SCAN+rVV10": -0.45, "CCSD(T) on a cluster": -0.41, "HSE06-D3(BJ)": -0.57, "rev-vdW-DF2": -0.4, "RPBE": 0.01, "ωB97M-V": -0.5}, {"member": "none", "r²SCAN+rVV10": -0.5, "HSE06-D3(BJ)": -0.59, "rev-vdW-DF2": -0.42, "RPBE": 0.0}], "agreement": {"margin": 0.03, "all methods but CCSD(T) on a cluster and RPBE": {"on_each_member's_sign": {"agree": 2, "disagree": 0}, "on_each_pair's_order": {"agree": 0, "disagree": 0, "too_close_to_tell": 1}}, "all methods": {"on_each_member's_sign": {"agree": 0, "disagree": 0, "too_close_to_tell": 2}, "on_each_pair's_order": {"agree": 0, "disagree": 0, "too_close_to_tell": 1}}, "HSE06-D3(BJ) against r²SCAN+rVV10": {"on_each_member's_sign": {"agree": 2, "disagree": 0}, "on_each_pair's_order": {"agree": 0, "disagree": 0, "too_close_to_tell": 1}, "mean_difference": -0.105, "mean_absolute_difference_as_percent_of_the_mean_size": 22.1, "mean_absolute_difference_in_changes_between_members_as_percent_of_their_mean_size": 60.0}, "rev-vdW-DF2 against r²SCAN+rVV10": {"on_each_member's_sign": {"agree": 2, "disagree": 0}, "on_each_pair's_order": {"agree": 0, "disagree": 0, "too_close_to_tell": 1}, "mean_difference": 0.065, "mean_absolute_difference_as_percent_of_the_mean_size": 13.7, "mean_absolute_difference_in_changes_between_members_as_percent_of_their_mean_size": 60.0}, "RPBE against r²SCAN+rVV10": {"on_each_member's_sign": {"agree": 0, "disagree": 0, "too_close_to_tell": 2}, "on_each_pair's_order": {"agree": 0, "disagree": 0, "too_close_to_tell": 1}, "mean_difference": 0.48, "mean_absolute_difference_as_percent_of_the_mean_size": 101.1, "mean_absolute_difference_in_changes_between_members_as_percent_of_their_mean_size": 80.0}}}, {"quantity": "the reaction energy, in eV", "methods_and_checks": [{"for": ["H"], "about": "Plane-wave PAW DFT on slabs in the DFT code, with no zero-point terms. A learned potential proposed the structures, r²SCAN+rVV10 converged them, and any other method is a single point on those. This sort of step missed our check against measurements. Against 3 measured activation energies of hydrides' and HCl's sticking on Si(001) and Ge(001), with zero-point terms added and the lowest of our mechanisms for each, r²SCAN+rVV10 was off by 0.33 eV on average (98% of their mean size), and too low in each. On the same structures the error was 0.26 eV (77%) in HSE06-D3(BJ), 0.21 eV (62%) in rev-vdW-DF2, 0.19 eV (57%) in RPBE. An apparent activation energy of sticking is only a rough measure of the saddle's energy from the gas. RPBE has no dispersion term, so can put a state that dispersion binds, as it does a large adsorbed molecule, far too high. The methods' agreement is therefore also counted without it. A value “on a cluster” is a hybrid's on the slab, corrected to the named method on a cluster that is cut from it, and so isn't independent of that hybrid's."}, {"for": ["none"], "about": "Plane-wave PAW DFT on slabs in the DFT code, with no zero-point terms. A learned potential proposed the structures, r²SCAN+rVV10 converged them, and any other method is a single point on those. This sort of step missed our check against measurements. Against 3 measured activation energies of hydrides' and HCl's sticking on Si(001) and Ge(001), with zero-point terms added and the lowest of our mechanisms for each, r²SCAN+rVV10 was off by 0.33 eV on average (98% of their mean size), and too low in each. On the same structures the error was 0.26 eV (77%) in HSE06-D3(BJ), 0.21 eV (62%) in rev-vdW-DF2, 0.19 eV (57%) in RPBE. An apparent activation energy of sticking is only a rough measure of the saddle's energy from the gas. RPBE has no dispersion term, so can put a state that dispersion binds, as it does a large adsorbed molecule, far too high. The methods' agreement is therefore also counted without it."}], "members": [{"member": "H", "r²SCAN+rVV10": -2.18, "CCSD(T) on a cluster": -2.27, "HSE06-D3(BJ)": -2.29, "rev-vdW-DF2": -1.91, "RPBE": -1.45, "ωB97M-V": -2.3}, {"member": "none", "r²SCAN+rVV10": -2.04, "HSE06-D3(BJ)": -2.13, "rev-vdW-DF2": -1.76, "RPBE": -1.25}], "agreement": {"margin": 0.03, "all methods but CCSD(T) on a cluster and RPBE": {"on_each_member's_sign": {"agree": 2, "disagree": 0}, "on_each_pair's_order": {"agree": 1, "disagree": 0}}, "all methods": {"on_each_member's_sign": {"agree": 2, "disagree": 0}, "on_each_pair's_order": {"agree": 1, "disagree": 0}}, "HSE06-D3(BJ) against r²SCAN+rVV10": {"on_each_member's_sign": {"agree": 2, "disagree": 0}, "on_each_pair's_order": {"agree": 1, "disagree": 0}, "mean_difference": -0.1, "mean_absolute_difference_as_percent_of_the_mean_size": 4.7, "mean_absolute_difference_in_changes_between_members_as_percent_of_their_mean_size": 14.3}, "rev-vdW-DF2 against r²SCAN+rVV10": {"on_each_member's_sign": {"agree": 2, "disagree": 0}, "on_each_pair's_order": {"agree": 1, "disagree": 0}, "mean_difference": 0.275, "mean_absolute_difference_as_percent_of_the_mean_size": 13.0, "mean_absolute_difference_in_changes_between_members_as_percent_of_their_mean_size": 7.1}, "RPBE against r²SCAN+rVV10": {"on_each_member's_sign": {"agree": 2, "disagree": 0}, "on_each_pair's_order": {"agree": 1, "disagree": 0}, "mean_difference": 0.76, "mean_absolute_difference_as_percent_of_the_mean_size": 36.0, "mean_absolute_difference_in_changes_between_members_as_percent_of_their_mean_size": 42.9}}}]}